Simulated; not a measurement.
{"fragment": "HCN", "formula": "CHN", "covered_by": "CH*, 6 in the cell, or 5.8 a nm²", "face": "Ir(111)", "about": "Part of a network of reactions for the thermal atomic layer deposition of Ir on itself. The slab was cut from the crystal at rev-vdW-DF2's lattice (a = 3.859 Å), and is 11.1 Å thick, with its lowest 67% of atoms held. In rev-vdW-DF2's tests of this slab with Cl, CO and an adatom, a finer k-mesh than the energies' moved an energy of adsorption by up to 0.02 eV (1.0%), a wider cell (where the site was the same) by 0.05 eV (2.3%), and more held layers by 0.06 eV (2.9%), where the percentages are of those energies' mean size.", "method": "Plane-wave PAW DFT in our DFT code. rev-vdW-DF2 made the structures and vibrations, from starts that learned potentials proposed, and r²SCAN+rVV10, optB88-vdW and RPBE are single points on those structures. optB88-vdW is close kin to rev-vdW-DF2, so their agreement shows little. RPBE has no dispersion, so it binds large fragments too weakly, to the slab and to each other. A star marks what is adsorbed. Energies are electronic, with no zero-point energy unless they say so. PET-MAD ran with D3 dispersion. The slab is Ir96, with its lowest 64 atoms held, in a cell of 1.03 nm² by 27.5 Å, with a dipole correction. Its k-mesh is 2×2 shifted for structures and 3×3 shifted for energies, which are extrapolated from a Gaussian smearing of 0.2 eV. Each energy had a search for lower electronic states. rev-vdW-DF2's also tested for a magnet, and the other methods have spin only where it found one. In a bond or a structure the slab's atoms are marked (s) and the layer's (l), and z is from the slab's highest atom under the layer alone. Atoms count as bonded within 1.22 times the sum of their covalent radii plus 0.1 Å, and hollows of different stacking aren't told apart. Wavenumbers are with the slab held still, so by the reduced mass the stretch of a bond to one of its atoms is too low, by up to about half where that atom is much the lighter. The layer is held still too, so the stretch of a heavy atom's bond to one of its light atoms can be several times too low. The layer's copies are spectators, and whatever the equation names is added to them. Every structure has that same count, which stay whole on the slab but are arranged anew, and its energy is taken against the layer alone, as its own search arranged it, which needn't be the lowest way. What is added can squeeze the spectators into the rest of a small cell, which can cost more than on a wide face at this coverage. Only a metal atom that is added, bare or in a complex, may bond to spectators, and not if one of its ligands is their like. Any other bond to one counts as another species, and so as another step. Whether such a layer would form, or last at a process's temperature, isn't tested here.", "the_layer_alone_in_rev-vdW-DF2": {"copies_by_their_bonds": {"C to 3 Ir": 6}}, "known_errors": ["Against 9 binding energies of H, O and small molecules on Ru, Rh and Ir, derived from measurements, the mean absolute error was 0.33 eV (29% of the mean size) in rev-vdW-DF2, 0.49 (43%) in r²SCAN+rVV10, 0.33 (29%) in optB88-vdW and 0.29 (25%) in RPBE. In rev-vdW-DF2, all of them were too strong. RPBE's error is mostly that of NH₃ and two alkanes, which it binds too weakly or not at all. In rev-vdW-DF2, 7 differences between them of over 0.2 eV (0.61 on average) were 25% off, and 100% had the right sign. So rev-vdW-DF2 missed our pass mark (0.2 eV and 25%, with differences under 50% off and 85% right in sign). Trends between faces are barely tested. No measured case had a halogen, a precursor or a large ligand, or was on Mo or a compound.", "That check is of clean faces. Among spectators only two values were checked, water's binding among O on Ru and CO's barrier to burning among O on Rh (with 0.44 of a layer, against the measured 0.5), and the mean absolute error was 0.18 eV (20% of the mean size) in rev-vdW-DF2, 0.33 (37%) in r²SCAN+rVV10, 0.18 (21%) in optB88-vdW and 0.27 (30%) in RPBE. These are too few for a pass.", "A lower arrangement may exist. A fragment that is no step's reactant has seldom had such a start.", "Of 161 random states and tops on covered faces, a search twice as long from another seed found one lower by over 0.1 eV for 29 (18%), by 1.12 eV at most, and only a higher one for 25. It found one for 1 of the 2 that had none.", "In 14 random cases with no spin in the narrower cells, VASP's r²SCAN+rVV10 gave the saddles' heights over their two ends within 0.008 eV of this program's on average (1.0% of their mean size), and 0.04 eV at worst."], "search": "The learned potential PET-MAD relaxed 72 starts, and then 32 changes to the lowest. Another learned potential relaxed the lowest again. DFT relaxed 5 of the proposed structures.", "reaction": "HCN(g) → HCN*", "its_energy_eV": {"covered": {"rev-vdW-DF2": -0.96, "r²SCAN+rVV10": -1.13, "optB88-vdW": -0.9, "RPBE": -0.22, "range": "0.91 eV, 113% of their mean size (0.23 eV without RPBE)", "signs": "agree"}, "clean": {"rev-vdW-DF2": -1.42, "r²SCAN+rVV10": -1.67, "optB88-vdW": -1.27, "RPBE": -0.67}}, "rise_from_the_clean_face_eV": {"rev-vdW-DF2": 0.46, "r²SCAN+rVV10": 0.54, "optB88-vdW": 0.38, "RPBE": 0.45, "range": "0.16 eV, 35% of their mean size (0.16 eV without RPBE)", "signs": "agree"}, "in_rev-vdW-DF2": {"bonded": "C to 1 Ir; N to 1 Ir", "bonded_on_the_clean_face": "C to 2 Ir; N to 2 Ir", "bonds_to_the_slab_Å": {"C1–Ir(s)": [2.07], "N3–Ir(s)": [2.05]}, "own_bonds_Å": {"C1–H2": 1.1, "C1–N3": 1.26}, "bader_charge_e": -0.4, "bader_charges_e": {"C1": 0.56, "H2": 0.08, "N3": -1.04}, "work_function_eV": {"the_layer_alone": 4.53, "with_it": 4.54}, "wavenumbers_cm-1": "132 248 266 416 525 722 1039 1526 2955", "to_the_nearest_spectators_Å": ["N3–C(l) 3.30", "N3–C(l) 3.71", "N3–C(l) 3.76"], "structure_Å": "C1 0.00 0.00 1.85; H2 -0.39 0.52 2.74; N3 0.68 -1.06 1.88; Ir(s) -0.37 0.70 -0.06; Ir(s) 1.01 -1.55 -0.09; C(l) -1.76 -3.16 1.16; C(l) 3.70 -3.12 1.21; C(l) 1.00 -4.76 1.29"}, "run_times": ["a search for a fragment's layers with the learned potential PET-MAD (136 atoms): 1,180 s on 16 vCPUs (AMD EPYC).", "anneals by molecular dynamics, and relaxations with a learned potential, and not DFT (108 atoms): 118 s on one shared H100.", "relaxations with a learned potential, and not DFT, 2 runs (108 to 111 atoms): 1 s each on one shared H100.", "rev-vdW-DF2 relaxation of a slab in our DFT code, 9 runs (108 to 111 atoms): 69 to 405 s each on 16 vCPUs (AMD EPYC, Intel Xeon).", "rev-vdW-DF2 single point on a slab in our DFT code, with a search for lower electronic states, 4 runs (108 to 111 atoms): 55 to 1,465 s each on 16 vCPUs (AMD EPYC).", "a search for a fragment's poses with the learned potential PET-MAD (99 atoms): 209 s on 16 vCPUs (AMD EPYC).", "a search for a fragment's poses among spectators with the learned potential PET-MAD (111 atoms): 314 s on 16 vCPUs (AMD EPYC).", "r²SCAN+rVV10 single point on a slab in our DFT code, with a search for lower electronic states, 2 runs (108 to 111 atoms): 253 to 352 s each on 16 vCPUs (AMD EPYC).", "optB88-vdW single point on a slab in our DFT code, with a search for lower electronic states, 2 runs (108 to 111 atoms): 68 to 162 s each on 16 vCPUs (AMD EPYC, Intel Xeon).", "RPBE single point on a slab in our DFT code, with a search for lower electronic states, 2 runs (108 to 111 atoms): 54 to 131 s each on 16 vCPUs (AMD EPYC, Intel Xeon).", "rev-vdW-DF2 force constants of an adsorbate by finite differences in our DFT code (111 atoms): 481 s on 16 vCPUs (AMD EPYC)."]}